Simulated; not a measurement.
{"formula": "SrIr2B2", "space_group": "Fddd", "property": "optical response and colour of a metal", "method": {"name": "r²SCAN", "program": "dft", "known_error": "In our tests on 21 metals, its reflectance near 633 nm missed the measured one by 4 percentage points in the median, but by 19 to 28 in copper, TiN and AuAl₂, and in an earlier test by 38 in VN."}, "notes": ["The spectrum is that of independent particles, without local fields or spin–orbit coupling. The free electrons' damping isn't calculated, but taken as 0.1 eV. The transitions between bands are smeared by 0.1 eV, and their lifetimes, which would smooth peaks and dips, are left out.", "A reflectance is a flat surface's at normal incidence, and the colour is that of its mirror reflection in daylight. They and ε are means over polarisations. The film is free-standing and has that mean ε, and the sunlight is AM1.5G. The sphere is far smaller than the wavelength, and a value for a range is a mean over photon energy. The dip is the lowest clear local minimum from 390 to 750 nm, and its place is only rough.", "The lowest plasmon is taken as the first energy at which ε₁ rises through zero with an ε₂ under 2, or under 5 if that zero is sharp. The strongest peak of energy loss can lie far higher. Over 8 eV ε₁ often grazes zero, so the plasmon can be many eV wide, and another zero could have counted. Its energy hasn't been tested against measurement."], "structure": {"origin_choice": 2, "cell": {"a": 6.064, "b": 9.419, "c": 10.707}, "sites": [["Sr", "8a", 0.125, 0.125, 0.125], ["Ir", "16g", 0.125, 0.125, 0.4941], ["B", "16f", 0.125, 0.4511, 0.125]], "relaxed_in": "r²SCAN", "starting_structure": "a measured one from the Crystallography Open Database"}, "values": {"unscreened_plasma_energy_of_free_electrons_eV": 2.38, "least_unscreened_plasma_energy_over_polarisations_eV": 1.9, "polarisation_of_plasmon_and_onset": "along b", "lowest_plasmon_eV": 15.57, "interband_onset_eV": null, "reflectance_percent": {"450 nm": 41, "550 nm": 40, "633 nm": 41, "650 nm": 41}, "permittivity_at_633_nm": {"ε1": 8.5, "ε2": 13}, "dip_in_reflectance": {"wavelength_nm": 570, "reflectance_percent": 40}, "interband_ε2": {"0.5 eV": 19, "0.75 eV": 32, "1 eV": 18, "1.25 eV": 19, "1.5 eV": 16, "2 eV": 13, "3 eV": 16, "5 eV": 6.1}, "colour_CIELAB": {"L*": 70, "a*": 0, "b*": -1, "C*": 1}, "sunlight_absorbed_by_an_opaque_piece_percent": 55, "daylight_through_a_10_nm_film_percent": 32, "width_of_hyperbolic_range_eV": 0.0, "absorption_of_a_small_sphere_in_water_um2_per_um3": {"400 to 700 nm": 12, "700 to 1350 nm": 6.2}, "mean_interband_ε2_from_800_to_2500_nm": 22}, "ground_state": {"method": "r²SCAN", "program": "dft", "energy_above_hull_meV_per_atom": 0, "magnetic_order": "none"}, "notes_on_the_results": {"notes": ["The free electrons' plasma energy is 2.38 eV (2.4 along a, 2.8 along b and 1.9 along c). The plasmon is given for light polarised along b, where the crystal conducts best. That polarisation's ε₁ first rises through zero at 0.42 eV, but with an ε₂ of 25 that is too damped to count as a plasmon. The lowest zero that is sharp, or has little loss, is the plasmon at 15.57 eV.", "Up to 8 eV, the mean ε₂ of the transitions between bands has local peaks of 33 at 0.7 eV and 16 at 3.0 eV. For light polarised along b, the ε₂ of the transitions between bands is already over 1 at 0.3 eV, the lowest energy that is looked at, so no onset is given. A clear window, in which it stays under 1 just above the plasmon, is looked for only where the plasmon lies under 5 eV.", "At 633 nm, depending on the polarisation, it reflects 43% along a, 42% along b and 39% along c, a contrast of 4 points.", "The absorption of a small sphere of it in water has no strong, clear peak between 0.5 and 5 eV, but rises to 63 μm² per μm³ by 5 eV. The sphere's plasmon needs ε₁ near −3.5 and a small ε₂.", "From 4.10 eV to 5.03 eV, ε₁ is negative for one polarisation and positive for another, and that is the widest of several such stretches. But to count as hyperbolic it has to be larger in size than ε₂ in both, and no such range is 0.05 eV wide. Within that stretch it comes nearest at 4.52 eV, where ε is 2.1 + 7.5i along a, 0.64 + 10i along b and −1.8 + 7.7i along c."]}, "run_times": {"this_property": ["r²SCAN single point with independent-particle optics (10 atoms, 384 k-points, 77 empty bands): 38 min on 4 vCPUs (Intel Xeon)."]}}